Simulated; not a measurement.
{"property": "adsorption energy", "adsorbate": "MeOH", "adsorbate_name": "methanol", "adsorbate_formula": "CH4O", "surface": "bare CoSi₂(111), ending in a Si–Co–Si trilayer", "series": ["Adsorption of water and the alcohols, ROH, on bare CoSi₂(111), ending in a Si–Co–Si trilayer, changing the group R", "Adsorption of MeOH on bare silicides and aluminides, changing the compound"], "definition": "The energy of the slab with one adsorbate, less those of the relaxed clean slab and the free adsorbate, so that a negative one means binding. It has no zero-point, thermal or spin–orbit term.", "method": "Plane-wave PAW DFT, with a dipole correction and Gaussian smearing of 0.2 eV, extrapolated to none. r²SCAN+rVV10 relaxed the slabs at a cutoff of 570 eV with a shifted 3×3 mesh. rev-vdW-DF2, vdW-DF2 and RPBE each relaxed the lowest structure and its references again, with no search of its own (so a looser form may be lower in it) and with the slab scaled to its own lattice, at 510 eV (570 for vdW-DF2). The free adsorbate is in a box, at Γ with 0.01 eV of smearing. The DFT code's cutoffs are the middle of a smooth edge, and its single points have its search for lower electronic states. The slab's runs have no spin.", "slab": "The slab was cut from the bulk crystal, with 3 Si–Co–Si trilayers. The lowest is held at the bulk's places. Its cell has 54 Si and 27 Co, and one adsorbate on one side, which is 0.91 per nm².", "search": "The learned potential PET-MAD with D3 and another learned potential proposed poses from 208 starts and 48 further moves. DFT took a few steps in 10 trials, and went on to relax 5. The search was for the whole molecule, and didn't look for its reactions, whose products may lie much lower. Starts were put in contact, so a barrier may lie between the gas and a structure here.", "known_errors": "This sort of face wasn't checked against measurements. On others r²SCAN+rVV10 mostly bound small adsorbates too strongly, with mean errors of 23% for atoms, radicals and CO on bare metals, 31% for other molecules there and 41% on bare conducting compounds. Against the RPA on its own structures, on Cu, Ru, Mo and TiN, r²SCAN+rVV10 bound molecules more strongly by 0.42 eV on average (44%, in 38 cases), and atoms and radicals by 0.45 eV (12%, in 17). rev-vdW-DF2 did so by 21% and 13%. In 70 random cases, two searches that were at least as thorough as this one differed by over 0.05 eV in five (by up to 1.2 eV, or about 50%), and in a sixth only one of them found a minimum with the molecule whole. So a lower structure is missed in a few per cent or more. In 25 cases, 1.3 to 2 times the area moved the energy by 0.02 eV on average (1%), and 0.19 at most. On ten metallic faces two more held layers moved CO's and O's energies by 0.06 eV on average (2%), and by 0.13 at most.", "adsorption_energy_eV": {"r²SCAN+rVV10": -0.79, "rev-vdW-DF2": -0.61, "vdW-DF2": -0.28, "RPBE": -0.13}, "agreement": "The 4 functionals agree on the sign. They span 0.66 eV, or 84% of r²SCAN+rVV10's value.", "in_r²SCAN+rVV10": {"geometry": {"about": "A bond here is a distance within 0.4 Å of the sum of two covalent radii, or 0.3 Å with H.", "binding": "Its O is bonded to 1 Si of the surface.", "bonds_to_the_surface": {"adsorbate O (which had bonds to 1 C and 1 H) to surface Si": {"ang": [1.91], "bond_index_ICOBI": [0.41]}}, "height_of_its_lowest_O_over_the_outermost_Si_ang": 1.8, "its_most_changed_bonds_free_and_adsorbed_ang": {"C–O": [[1.42, 1.462]], "O–H": [[0.96, 0.975]], "C–H": [[1.095, 1.087], [1.095, 1.088], [1.088, 1.087]]}, "angles_free_and_adsorbed_deg": {"at its bonded O": [[108.1], [112.9]]}, "largest_move_in_the_slab_but_for_H_ang": {"Si": 0.11}, "shortest_distance_to_its_periodic_images_ang": 8.59}, "parts_of_the_energy_eV": {"straining_the_slab": 0.05, "straining_the_adsorbate": 0.07, "joining_the_two_in_those_shapes": -0.91}, "rVV10's_term_within_the_whole_eV": -0.21, "bader_charges_e": {"net_on_the_adsorbate's_atoms": -0.05, "at_its_closest_bonds_before_and_after": {"adsorbate O (which had bonds to 1 C and 1 H)": [-1.11, -1.27], "surface Si": [0.41, 0.83]}}, "dipole_of_the_free_adsorbate_debye": 1.6, "work_function_clean_and_covered_eV": [5.33, 4.26], "vibrations": {"about": "Harmonic and unscaled. The slab is fixed but for atoms bonded to the adsorbate (unless 6.5 or more times as heavy as their partner), so some modes are partly the slab's. The zero-point change is with all of it fixed. The adsorbed list has only modes with over 12% of their kinetic energy on the adsorbate. Modes against the surface are rough, and those under 100 cm⁻¹ aren't listed.", "free_per_cm": [3829, 3113, 3035, 2982, 1507, 1494, 1472, 1373, 1172, 1082, 1041, 301], "adsorbed_per_cm": [3583, 3161, 3149, 3045, 1479, 1477, 1451, 1306, 1164, 1072, 928, 577, 397, 238, 163, 157, 109], "change_of_zero_point_energy_on_adsorption_eV": 0.05}, "other_relaxed_structures": [{"binding": "Its O is bonded to 1 Si of the surface.", "closest_bonds": ["adsorbate O (which had bonds to 1 C and 1 H) to surface Si, 1.94 Å"], "energy_from_the_same_zero_eV": -0.76}], "structure": {"about": "In Å, from the slab's nearest atom, with z along the outward normal.", "cell_ang": [[11.259, 0.0, 0.0], [-5.629, 9.75, 0.0], [0.0, 0.0, 25.0]], "adsorbate": ["C 0.90 0.00 2.82", "O -0.22 0.18 1.89", "H 1.36 -0.94 2.53", "H 1.60 0.82 2.71", "H 0.48 -0.07 3.82", "H -0.70 1.01 2.03"], "nearest_atoms_of_the_slab": ["Si 0.00 0.00 0.00", "Co -1.88 1.09 -0.65", "Si -1.87 3.24 0.09", "Co 1.90 1.08 -0.64", "Si 1.88 -3.25 0.10", "Co 0.02 -2.17 -0.62", "Si 3.76 0.01 0.08", "Si 1.90 3.24 0.08", "Si 0.02 2.18 -1.34", "Si -3.73 0.01 0.08", "Si -1.88 -1.10 -1.34"]}}, "as_the_other_functionals_relaxed_it": {"rev-vdW-DF2": {"lattice_longer_by_percent": 0.8, "bond_from_its_O_to_Si_ang": 1.97}, "vdW-DF2": {"lattice_longer_by_percent": 3.1, "binding": "No atom of it is within bonding distance of the surface, and it has no ordinary hydrogen bond.", "distance_from_its_O_to_Si_ang": 2.56}, "RPBE": {"lattice_longer_by_percent": 1.6, "bond_from_its_O_to_Si_ang": 2.1}}, "orbital_levels_from_the_vacuum_eV": {"about": "An empty level within 1.2 eV of the vacuum is left out.", "r²SCAN+rVV10": {"free_adsorbate": {"highest_filled": -6.6}}}, "runs_below": "They are those on the slab with its adsorbate, and any that ran out of memory. The references' had like inputs, and are left out with their warnings. The first steps were stopped after six on purpose, which the DFT code can call a failure.", "run_times": ["relaxations with a learned potential, and not DFT (87 atoms): 11 s on one shared H100.", "search for poses with the learned potential PET-MAD-S 1.6.0 and D3 (87 atoms): 1,671 s on 16 vCPUs (AMD EPYC).", "r²SCAN+rVV10 first steps from several poses in the DFT code, 3 runs (87 atoms): 396 to 1,073 s each on 8 vCPUs (AMD EPYC).", "r²SCAN+rVV10 relaxation, 5 runs (87 atoms): 93 to 739 s each on 8 vCPUs (AMD EPYC, Intel Xeon).", "r²SCAN+rVV10 forces at displaced structures, for vibrations, in the DFT code (87 atoms): 9,123 s on 8 vCPUs (Intel Xeon).", "r²SCAN+rVV10 single point, 2 runs (87 atoms): 259 to 490 s each on 8 vCPUs (AMD EPYC).", "rev-vdW-DF2 relaxation (87 atoms): 304 s on 8 vCPUs (AMD EPYC).", "rev-vdW-DF2 single point (87 atoms): 90 s on 8 vCPUs (Intel Xeon).", "vdW-DF2 relaxation (87 atoms): 1,151 s on 8 vCPUs (Intel Xeon).", "vdW-DF2 single point (87 atoms): 144 s on 8 vCPUs (Intel Xeon).", "RPBE relaxation (87 atoms): 320 s on 8 vCPUs (Intel Xeon).", "RPBE single point (87 atoms): 151 s on 8 vCPUs (Intel Xeon)."]}